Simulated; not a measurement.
{"formula": "Ba2InSn", "space_group": "P2_1/m", "property": "surface energy and band edges", "of": {"face": "(1 0 0)", "termination": "In, with Ba at 0.45 Å beneath it as cut"}, "method": {"name": "r²SCAN on a slab, with HSE06 for the band edges that are marked so", "program": "dft", "known_error": "Magnets with a gap are untested, and on ten faces of other crystals ionisation energies were on average 0.8 eV too low in r²SCAN and 0.4 eV off in HSE06, and up to 1.7 and 1.1 too low."}, "notes": ["The slab was started in the crystal's magnetic order, and no other was tried at the face.", "The band edges given are the crystal's own.", "The surface stress is rough: in our test on one face of a metal, it went from 0.8 to 1.9 N/m with the mesh and the thickness.", "The slab's atoms weren't shaken in DFT, so any distortion that orders the orbitals at the face may have been missed. In our tests with a U on six faces whose ions have a choice of orbitals, shaking lowered two surface energies, by 12 and 23%.", "The slab is bare and stoichiometric. A learned potential (PET-OMat) chose its cut and starting positions, from which r²SCAN relaxed it, with its middle held. A reconstruction may have been missed.", "The values leave out spin–orbit coupling.", "The remaining notes are on the crystal's structure and ground state.", "r²SCAN can choose the wrong magnetic order, or give one to a crystal that really has none."], "caution": "Some of these results are doubtful; see the notes after them.", "structure": {"cell": {"a": 7.024, "b": 4.8, "c": 10.197, "beta": 107.7}, "sites": [["Ba", "2e", 0.2026, 0.25, 0.43], ["Ba", "2e", 0.7104, 0.25, 0.9314], ["In", "2e", 0.6434, 0.25, 0.2849], ["Sn", "2e", 0.1462, 0.25, 0.7853]], "relaxed_in": "r²SCAN", "starting_structure": "a calculated one from the Alexandria database", "slab": {"atoms": 24, "thickness_A": 20.1, "surface_cell": {"a": 4.8, "b": 10.2, "gamma": 90.0}}}, "values": {"surface_energy_J_per_m2": 0.59, "ionisation_energy_eV": 3.17, "electron_affinity_eV": 2.96, "ionisation_energy_hse06_eV": 3.14, "electron_affinity_hse06_eV": 2.86, "work_function_eV": 2.96, "gap_at_face_eV": 0.0, "tensile_surface_stress_averaged_over_directions_N_per_m": 0.0, "outer_atoms_move_out_from_slab_middle_A": {"In": -0.3}}, "ground_state": {"method": "r²SCAN", "program": "dft", "energy_above_hull_meV_per_atom": 17, "magnetic_order": "antiferromagnetic"}, "notes_on_the_results": {"notes": ["The slab has next to no gap. That may be because its faces have states of their own, but also because its d or f electrons have filled other orbitals than in the crystal, so all its values are doubtful.", "HSE06 was run on a mesh that is coarse for a slab with no gap, so its band edges are less sure.", "The cut breaks 4.1 Ba–Sn (3.79 Å) bonds per nm², besides 12.3 Ba–In (3.67 to 3.82 Å) and 8.2 Ba–Ba (4.35 to 4.65 Å) contacts, for the two new faces together.", "Another cut of this face gives 0.62 J/m².", "The remaining notes are on the crystal's structure and ground state.", "In r²SCAN, a gap as narrow as this crystal's is often half the real one, or less."]}, "run_times": {"this_property": ["The learned potential PET-OMat, first guess at the structure, which DFT may not use (8 atoms): 9 s on 4 vCPUs (Intel Xeon).", "The learned potential PET-OMat, screening and relaxations of candidate slabs, 3 runs (at most 96 atoms): from 32 s (1 face) to 2.1 min (14 faces) on 16 vCPUs (AMD EPYC), summing to 3.4 min.", "r²SCAN relaxation in a fixed cell, 10 runs (spin-polarised, cell with vacuum): from 25 s (16 atoms, 15 k-points, 4 steps) to 1.7 min (24 atoms, 15 k-points, 4 steps) on 16 vCPUs, summing to 9.2 min.", "r²SCAN single point, 12 runs (spin-polarised): from 14 s (8 atoms, 108 k-points) to 86 s (16 atoms, 24 k-points, cell with vacuum) on 16 vCPUs, summing to 9.0 min.", "r²SCAN single point, 6 runs (spin-polarised): from 76 s (8 atoms, 96 k-points) to 2.2 min (16 atoms, 12 k-points, cell with vacuum) on 4 vCPUs (Intel Xeon), summing to 9.8 min.", "r²SCAN single point with band energies, 4 runs (24 atoms, spin-polarised, cell with vacuum): from 82 s to 1.9 min (both of those: 18 k-points, bands at 18 k-points) on 16 vCPUs (AMD EPYC), summing to 6.3 min.", "r²SCAN single point with band energies, 2 runs (8 atoms, bands at 1 k-point, spin-polarised): 42 s (30 k-points) and 68 s (60 k-points) on 4 vCPUs (Intel Xeon).", "HSE06 single point with band energies, 3 runs (8 atoms, 30 k-points, spin-polarised): from 34 s (bands at 6 k-points) to 71 s (bands at 14 k-points) on 16 vCPUs, summing to 2.5 min.", "HSE06 single point, 5 runs (16 atoms, spin-polarised, cell with vacuum): from 98 s to 2.2 min (both of those: 12 k-points) on 16 vCPUs, summing to 9.2 min.", "Together these used 11 vCPU-hours.", "These runs were for 5 cuts of its faces together."]}}